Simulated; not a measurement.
{"formula": "Ba2Au2HgH6", "space_group": "C2/m", "property": "electric field gradients and quadrupole couplings", "method": {"name": "r²SCAN", "program": "dft", "known_error": "These runs use's own PAW data, which differ from the ground state's."}, "notes": ["The gradients are for atoms at rest. Vzz is the tensor's principal value of largest size. A coupling is the size of eQVzz/h, for the isotope's tabulated quadrupole moment Q (Stone, IAEA, INDC(NDS)-0833, 2021). A site's number counts its element's sites in the structure's order.", "Spin–orbit coupling is left out, which can move the gradients at and beside Au and Hg. In our tests it moved some heavy elements' by next to nothing, and Bi's in Bi₂Se₃ by over half.", "We haven't compared a gradient at Hg with measurement, so the known error doesn't cover it.", "Our tests had no ²H."], "caution": "Some of these results are doubtful; see the notes after them.", "structure": {"cell": {"a": 11.016, "b": 5.276, "c": 7.954, "beta": 121.71}, "sites": [["Ba", "4i", 0.2139, 0, 0.7425], ["Au", "4i", 0.4856, 0, 0.6746], ["Hg", "2a", 0, 0, 0], ["H", "4i", 0.3124, 0, 0.1397], ["H", "8j", 0.0483, 0.192, 0.3557]], "relaxed_in": "r²SCAN", "starting_structure": "a calculated one from the Alexandria database"}, "values": {"sites": {"Ba": {"Vzz_1e21_V_per_m2": 2.92, "asymmetry": 0.82, "isotope": "137Ba", "quadrupole_coupling_size_MHz": 16.6, "highest_NQR_line_MHz": 9.21}, "Au": {"Vzz_1e21_V_per_m2": 71.2, "asymmetry": 0.74, "Vzz_axis": "at 89° to the line to its nearest atom, an H", "isotope": "197Au", "quadrupole_coupling_size_MHz": 942, "highest_NQR_line_MHz": 512}, "Hg": {"Vzz_1e21_V_per_m2": -6.09, "asymmetry": 0.46, "isotope": "201Hg", "quadrupole_coupling_size_MHz": 57.0, "highest_NQR_line_MHz": 29.5}, "H1": {"Vzz_1e21_V_per_m2": 0.25, "asymmetry": 0.05, "isotope": "2H", "quadrupole_coupling_size_MHz": 0.017, "highest_NQR_line_MHz": 0.013}, "H2": {"Vzz_1e21_V_per_m2": 1.04, "asymmetry": 0.01, "isotope": "2H", "quadrupole_coupling_size_MHz": 0.072, "highest_NQR_line_MHz": 0.054}}}, "ground_state": {"method": "r²SCAN", "program": "dft", "energy_above_hull_meV_per_atom": 50, "magnetic_order": "none"}, "notes_on_the_results": {"notes": ["By Löwdin's projections in the DFT code, Au's d orbitals hold 9.61 electrons, and dxy + dx²−y² − (dxz + dyz)/2 − dz² is −0.09, with z along the axis of Vzz. These counts move charge from anions to cations, so they compare only between sites with like neighbours, and to about 0.03 electron. A positive imbalance makes Vzz more positive, but uneven p orbitals, which aren't counted, often outweigh it.", "The gradient at Au is less sure than the known error says. Those of linear gold(I) were 11 to 38% too small, and those of square-planar gold(III) up to 1.9 mm/s off, most of all where the measured one is near zero.", "Where the asymmetry is near 1, Vzz's sign and axis say little.", "The remaining notes are on the crystal's structure and ground state.", "Without spin–orbit coupling, a narrow gap in r²SCAN of a compound of Sb, Te, Hg or Tl can be too wide as well as too narrow."]}, "run_times": {"this_property": ["r²SCAN single point with electric field gradients (11 atoms, 200 k-points): 38 s on 4 vCPUs (Intel Xeon).", "r²SCAN single point (11 atoms, 200 k-points): 8 s on 4 vCPUs (AMD EPYC).", "Together these used 3.1 vCPU-minutes."]}}